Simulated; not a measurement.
{"material": "amorphous Zn₆₀Al₄₀ oxide", "nominal_atomic_percent": {"Al": 18.18, "O": 54.55, "Zn": 27.27}, "how_its_cells_were_made": "The learned potential PET-MAD-S 1.6 cooled 6 melts of about 99 atoms (starting temperature 2900 to 3300 K) at 66 to 190 K/ps, with its pressure corrected to DFT's, to 45% of their starting temperature, and then to 300 K in a few ps. VASP, in r²SCAN+rVV10 without spin, then relaxed each glass's atoms and volume at 0 K. Springs kept the hot anions from pairing. So fast a quench leaves more disorder than a real glass has, and the composition may really crystallise or unmix.", "cell": "Number 1 of 6. One cell's values scatter about the glass's.", "atoms_in_the_cell": {"Al": 18, "O": 54, "Zn": 27}, "structure": {"method": "A learned potential's quench, last relaxed in r²SCAN+rVV10 by our DFT code.", "cubic_cell_side_angstrom": 10.487, "positions_angstrom": {"Al": [[8.55, 3.29, 4.25], [0.51, 4.93, 2.6], [6.15, 6.13, 8.04], [0.83, 7.95, 2.62], [6.05, 6.37, 0.52], [8.15, 8.55, 1.47], [4.46, 0.33, 1.69], [4.68, 3.2, 8.88], [7.5, 1.19, 1.87], [3.7, 8.43, 3.69], [2.5, 8.3, 7.32], [9.74, 1.54, 6.79], [3.86, 3.88, 4.37], [6.18, 3.9, 6.34], [10.45, 5.35, 9.85], [4.49, 6.58, 5.79], [10.4, 8.5, 10.48], [0.99, 9.86, 5.22]], "O": [[0.45, 10.03, 9.73], [4.2, 2.2, 4.59], [5.51, 2.54, 7.2], [4.72, 4.53, 2.91], [9.73, 7.84, 1.65], [10.02, 5.03, 1.11], [6.66, 6.91, 9.48], [9.66, 0.15, 5.65], [3.42, 9.84, 7.36], [7.22, 5.06, 7.1], [2.08, 4.48, 2.14], [2.95, 1.16, 2.1], [10.33, 7.06, 9.44], [8.52, 1.84, 0.56], [2.86, 7.0, 6.1], [0.93, 8.8, 6.68], [0.96, 2.05, 0.46], [8.56, 9.2, 10.38], [4.93, 4.89, 5.48], [7.68, 9.98, 2.34], [0.73, 1.87, 7.65], [4.78, 9.5, 2.8], [0.38, 9.36, 3.63], [3.94, 3.69, 0.03], [6.33, 10.15, 5.46], [8.27, 8.2, 7.44], [5.79, 1.5, 1.76], [6.99, 7.25, 1.76], [3.79, 10.06, 0.23], [3.33, 1.99, 8.59], [1.52, 4.72, 9.39], [2.8, 7.51, 8.84], [1.52, 1.14, 5.26], [5.03, 7.3, 4.25], [8.45, 1.79, 3.23], [6.18, 2.62, 9.67], [1.47, 8.57, 1.02], [8.18, 8.33, 4.36], [6.96, 3.06, 5.02], [9.51, 3.07, 5.83], [10.12, 6.07, 6.25], [8.56, 1.23, 8.03], [5.45, 7.35, 6.99], [8.05, 5.11, 3.75], [4.32, 6.61, 0.58], [2.57, 7.36, 2.95], [2.8, 9.5, 4.71], [9.26, 4.34, 9.04], [4.82, 4.95, 8.35], [10.24, 3.52, 3.36], [6.83, 4.77, 0.86], [2.25, 4.3, 4.95], [5.98, 10.09, 8.56], [0.31, 6.4, 3.57]], "Zn": [[2.43, 1.11, 7.06], [10.02, 2.51, 1.65], [8.13, 9.43, 6.08], [6.41, 8.92, 3.81], [9.39, 0.62, 9.67], [9.07, 6.69, 4.69], [3.01, 0.83, 4.01], [3.4, 5.82, 2.07], [2.59, 2.92, 1.16], [3.21, 5.64, 9.34], [3.18, 8.18, 0.1], [4.17, 0.23, 9.0], [5.84, 1.47, 5.25], [7.83, 3.52, 9.96], [5.43, 3.39, 1.22], [6.72, 1.37, 8.27], [0.9, 2.96, 5.0], [10.07, 7.63, 7.56], [5.3, 9.31, 6.88], [1.73, 0.17, 0.6], [6.16, 5.57, 3.68], [9.12, 10.22, 3.74], [9.16, 4.64, 7.14], [1.42, 2.82, 9.13], [8.35, 5.67, 1.84], [1.38, 6.01, 5.33], [7.32, 8.73, 8.99]]}}, "density": {"method": "The volume that VASP's r²SCAN+rVV10 gave after the learned potential's quench.", "known_error": "It was 4% from the measured density (root mean square) in 45 oxide glasses and dense films.", "g_per_cm3": 4.49}, "thermal_conductivity": {"method": "Calculated by the harmonic theory of Allen and Feldman, in r²SCAN+rVV10 without spin, by our plane-wave PAW DFT code. That relaxed the cell's atoms again at its volume, to 0.003 eV/Å, and found its force constants by perturbation theory, at 500 eV and Γ. They were interpolated to 4×4×4 wavevectors, with the long-ranged forces of the Born charges. A mode's diffusivity sums its couplings to the others by the heat flux, and we gave that sum's delta function a Gaussian's standard deviation of 1.2 meV, which is four spacings of the lower half of the modes. The modes have Bose–Einstein statistics, and the structure is frozen at every temperature. Anharmonicity, the long free paths of sound waves, any electrons' heat and a film's interfaces are left out.", "known_error": "It usually reads low, and it failed its check on films. For about 55 bulk oxide glasses at room temperature, it gave a median 0.8 of the measured value, and 0.65 to 1.1 for eight in ten. About a quarter of those were measured as diffusivities, which we multiplied by our own heat capacities. For 19 oxide and nitride films the median was 0.8 too, but that range was 0.5 to 1.6, and it predicted the changes between one laboratory's films no better than assuming none. In–Zn and In–Ga–Zn oxides read 0.45 to 0.75, and no oxide of Hf or Zr could be checked. Other temperatures are nearly unchecked, and the cold values can be much lower still, as Si₃N₄'s was at 100 K.", "at_300_k_w_per_m_k": 0.866, "along_x_y_and_z_at_300_k_w_per_m_k": [0.912, 0.868, 0.817], "by_temperature_w_per_m_k": {"100 K": 0.462, "150 K": 0.621, "200 K": 0.732, "250 K": 0.81, "300 K": 0.866, "400 K": 0.937, "500 K": 0.977, "600 K": 1.0}}, "dielectric_response": {"method": "Perturbation theory in r²SCAN+rVV10 by our DFT code, on a shifted 2×2×2 mesh, with the ions' part from the harmonic modes at Γ. One soft mode can dominate that part in a cell.", "known_error": "These weren't themselves checked against measurements. In 356 oxide cells both constants were a median 2% above those of a method in VASP, whose static constant erred by about 25% against measured oxides. That one was 1.6 to 1.8 times too high for five of nine films with much La or Zr, and only 0.4 to 0.6 of the four highest measured constants, those of Nb₂O₅, SrTa₂O₆, LaLuO₃ and a bismuth borate.", "electronic_dielectric_constant": 3.4, "static_dielectric_constant": 11.4, "mean_born_charges_e": {"Al": 2.7, "O": -1.93, "Zn": 2.06}}, "notes_on_the_results": {"remarks": ["1 of the 6 melts showed Bragg peaks at first, and ended amorphous only when cooled again, faster."]}, "run_times": ["r²SCAN+rVV10 relaxation, perturbation theory with a field and Allen–Feldman sums in our DFT code (99 atoms): 446 s on 16 vCPUs (AMD EPYC)."]}